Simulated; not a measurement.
{"formula": "Ca2Cu2Sn3", "space_group": "C2/m", "property": "Bader charges", "method": {"name": "r²SCAN, with Bader's analysis of the density", "program": "our DFT code", "known_error": "In our tests on over 100 crystals, our DFT code's and VASP's mean charges of an element differed by 0.01 e in the median, and by about 0.3 e at most, in perchlorates, where our DFT code's match a calculation with all the electrons."}, "notes": ["Sites are numbered by element in the order of the structure's list, and are given only where an element's atoms differ by 0.05 e or more.", "A Bader charge is not an oxidation state: in a salt it's usually smaller, and in an alloy it also counts how the atoms share the space.", "Our own script averages the atoms' charges, and gives any maximum of the density on a bond between two like atoms of a non-metal or metalloid to those atoms.", "Electrons between the atoms, as in an electride, count as an atom's unless the density has a maximum there.", "The values leave out spin–orbit coupling."], "values": {"mean_charges_e": {"Ca": 1.35, "Cu": -0.59, "Sn": -0.51}, "charges_of_unlike_sites_e": {"Sn1": -0.74, "Sn2": -0.39}, "mean_basin_volumes_Å3": {"Ca": 15.1, "Cu": 20.1, "Sn": 29.8}}, "structure": {"cell": {"a": 10.875, "b": 4.239, "c": 7.583, "beta": 113.97}, "sites": [["Ca", "4i", 0.3517, 0, 0.2061], ["Cu", "4i", 0.3558, 0, 0.7587], ["Sn", "2a", 0, 0, 0], ["Sn", "4i", 0.1237, 0, 0.4528]], "relaxed_in": "r²SCAN", "starting_structure": "a calculated one from the Alexandria database"}, "ground_state": {"method": "r²SCAN", "program": "our DFT code", "energy_above_hull_meV_per_atom": 125, "magnetic_order": "none"}, "notes_on_the_results": {"notes": ["The remaining notes are on the crystal's structure and ground state.", "Another structure of this formula, one from Alexandria in space group Cmcm, lies 83 meV per atom below the crystal."]}, "run_times": {"this_property": ["Our DFT code, r²SCAN single point with Bader charges (7 atoms, 525 k-points): 74 s on 4 vCPUs (Intel Xeon)."]}}